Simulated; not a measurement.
{"formula": "Sc4Ru2PdGa", "space_group": "R-3m", "property": "orbital make-up of the electronic states", "method": {"name": "r²SCAN, with Löwdin's projections of the states", "program": "our DFT code", "known_error": "In our tests on 61 crystals, our DFT code and VASP agreed within 0.05 eV on a centre and 1 point on a share nine times in ten, but another choice of orbitals often changes a share by 10 to 60% of itself, and typically moves a centre by 0.1 eV, or by 0.3 for an early metal's d and 0.7 for a metal's p."}, "notes": ["Our DFT code projects the states on free atoms' orbitals, made orthogonal by Löwdin's method, and our own script averages over energy, so counts and shares are approximate.", "A shell's centre is the mean energy of the middle 80% of its filled states, over all its element's atoms, and its marks are the means around their 10% and 90% points. Its count includes its share of the bonds, so a formally empty shell has one too.", "Energies are from the Fermi level, and states are counted down to −12 eV, or −17 for Sc 3d, Ga 4s and Ga 4p. A shell may have gaps between its marks, so its centre is a mean and needn't be a level. Weight in a distant band can pull a mark far out, and the centre too.", "Densities of states are of both spins, and are converged to about 5%, except beside narrow peaks and in dips. Those at the Fermi level are averaged over about 0.1 eV, so beside a steep edge they take in its tail.", "The rest of the states lies in shells that aren't named, such as most elements' outer s, or in no orbital, as between the atoms. Most metals' empty p shells aren't projected on, so their neighbours' counts and shares take in part of that weight.", "The d shell of Sc is wide enough to take in part of the neighbours' states, so its weight in the filled states and at the Fermi level can be too high."], "structure": {"cell": {"a": 4.584, "c": 22.604}, "sites": [["Sc", "6c", 0, 0, 0.1233], ["Sc", "6c", 0, 0, 0.374], ["Ru", "6c", 0, 0, 0.2487], ["Pd", "3a", 0, 0, 0], ["Ga", "3b", 0, 0, 0.5]], "relaxed_in": "r²SCAN", "starting_structure": "a calculated one from the Alexandria database"}, "values": {"filled_shells": {"Sc 3d": {"electrons_per_atom": 1.8, "centre_eV": -2.14, "lower_mark_eV": -4.3, "upper_mark_eV": -0.4}, "Ru 4d": {"electrons_per_atom": 7.5, "centre_eV": -2.04, "lower_mark_eV": -3.4, "upper_mark_eV": -1.3}, "Pd 4d": {"electrons_per_atom": 9.2, "centre_eV": -3.92, "lower_mark_eV": -4.4, "upper_mark_eV": -2.5}, "Ga 4s": {"electrons_per_atom": 1.2, "centre_eV": -6.92, "lower_mark_eV": -7.8, "upper_mark_eV": -3.4}, "Ga 4p": {"electrons_per_atom": 2.6, "centre_eV": -2.52, "lower_mark_eV": -4.3, "upper_mark_eV": -0.5}}, "states_at_the_fermi_level_per_eV_per_atom": 0.35, "mean_states_per_eV_per_atom_in_ranges_from_the_fermi_level": {"−1.5 to 0 eV": 0.53, "−0.3 to 0 eV": 0.53, "0 to 0.3 eV": 0.36, "0 to 1.5 eV": 0.62}, "shares_at_the_fermi_level_percent": {"Sc 3d": 41, "Ru 4d": 19, "Ga 4p": 14, "Pd 4d": 5, "Ga 4s": 1, "the rest": 21}, "states_at_the_fermi_level_per_eV_per_atom_of_its_element": {"Sc 3d": 0.28, "Ru 4d": 0.26, "Pd 4d": 0.13, "Ga 4s": 0.036, "Ga 4p": 0.38}}, "ground_state": {"method": "r²SCAN", "program": "our DFT code", "energy_above_hull_meV_per_atom": 58, "magnetic_order": "none"}, "notes_on_the_results": {"notes": ["Within 1.5 eV of the Fermi level the density of states, per eV and atom and averaged over about 0.1 eV, is highest (0.97) at the upper end of that range. Within 1.5 eV of the Fermi level it is lowest (0.31) at −0.70 eV."]}, "run_times": {"this_property": ["Our DFT code, r²SCAN single point with density of states (8 atoms, 9×9×9 k-mesh, 17×17×17 k-mesh for the density of states): 21 s on 16 vCPUs (AMD EPYC)."]}}